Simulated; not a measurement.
{"formula": "Rb4PbO4", "space_group": "P-1", "property": "effective masses", "method": {"name": "r²SCAN without spin–orbit coupling or phonons, as the bare bands' conductivity masses, averaged over each edge's carriers at 300 K", "program": "The DFT code and BoltzTraP2 26.3.1", "known_error": "We have no test on bands as narrow as its holes', whose masses depend strongly on the functional, and whose real carriers often hop as small polarons, while in our tests the electrons' masses of 12 semiconductors were 8% off HSE06's."}, "notes": ["A carrier's mass is the harmonic mean over directions.", "The distance to the next band is the least at one k-point, among the states within 0.1 eV of the edge.", "A density-of-states mass gives the effective density of states at 300 K, and can lie under the conductivity mass where a band isn't parabolic.", "Coordinates of k are in the reciprocal axes of the conventional cell.", "The remaining notes are on the crystal's structure and ground state.", "The gap in r²SCAN is typically 20 to 30% too narrow, by our tests."], "structure": {"cell": {"a": 6.861, "b": 6.887, "c": 10.253, "alpha": 71.52, "beta": 78.94, "gamma": 66.95}, "sites": [["Rb", "2i", 0.2168, 0.4636, 0.1191], ["Rb", "2i", 0.2407, 0.2627, 0.5303], ["Rb", "2i", 0.2513, 0.9164, 0.3333], ["Rb", "2i", 0.2774, 0.0077, 0.9407], ["Pb", "2i", 0.2789, 0.6544, 0.7466], ["O", "2i", 0.0319, 0.8008, 0.8794], ["O", "2i", 0.121, 0.6645, 0.5893], ["O", "2i", 0.4648, 0.3413, 0.8545], ["O", "2i", 0.4707, 0.8457, 0.6899]], "relaxed_in": "r²SCAN", "starting_structure": "a calculated one from the Materials Cloud three-dimensional crystals database, as copied in the data set Massive Atomic Diversity"}, "values": {"electron_mass_mₑ": 0.54, "electron_masses_by_direction_mₑ": {"at 29° from [1−10]": 0.52, "at 19° from [1−1−1]": 0.54, "at 19° from [110]": 0.55}, "electron_density_of_states_mass_mₑ": 0.52, "effective_density_of_conduction_states_at_300_K_per_cm3": 9.5e+18, "conduction_bottom_at": "Γ", "distance_to_the_next_conduction_band_eV": 0.98, "hole_mass_mₑ": 10, "hole_masses_by_direction_mₑ": {"at 14° from b": 7.2, "at 16° from [1−11]": 11, "at 10° from [10−1]": 16}, "hole_density_of_states_mass_mₑ": 7.7, "effective_density_of_valence_states_at_300_K_per_cm3": 5.3e+20, "valence_top_at": "zone-boundary point k = (0.5, 0.5, 0)", "distance_to_the_next_valence_band_eV": 0.0}, "ground_state": {"method": "r²SCAN", "program": "dft", "energy_above_hull_meV_per_atom": 0, "magnetic_order": "none"}, "run_times": {"this_property": ["r²SCAN single point with band energies, 5 runs (18 atoms, 24 k-points): from 17 s (bands at 71 k-points) to 25 s (bands at 292 k-points) on 16 vCPUs (AMD EPYC), summing to 1.8 min.", "BoltzTraP2, band interpolation and Boltzmann transport (18 atoms, 15 bands, 548 irreducible k-points): 9 s on 4 vCPUs (AMD EPYC).", "Together these used 29 vCPU-minutes."]}}